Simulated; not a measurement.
{"formula": "Sr6ZnNb2O12", "space_group": "C2/m", "property": "electric field gradients and quadrupole couplings", "method": {"name": "r²SCAN", "program": "dft", "known_error": "In our tests on 74 crystals, 83 quadrupole couplings of various elements lay typically 10% from the measured ones, and within 25% four times in five, though small ones can be far off."}, "notes": ["The gradients are for atoms at rest. Vzz is the tensor's principal value of largest size. A coupling is the size of eQVzz/h, for the isotope's tabulated quadrupole moment Q (Stone, IAEA, INDC(NDS)-0833, 2021). A site's number counts its element's sites in the structure's order.", "The remaining notes are on the crystal's structure and ground state.", "The gap in r²SCAN is typically 20 to 30% too narrow, by our tests."], "caution": "Some of these results are doubtful; see the notes after them.", "values": {"sites": {"Sr1": {"Vzz_1e21_V_per_m2": -8.19, "asymmetry": 0.18, "isotope": "87Sr", "quadrupole_coupling_size_MHz": 60.4, "highest_NQR_line_MHz": 10.0}, "Sr2": {"Vzz_1e21_V_per_m2": -4.95, "asymmetry": 0.52, "isotope": "87Sr", "quadrupole_coupling_size_MHz": 36.5, "highest_NQR_line_MHz": 5.95}, "Sr3": {"Vzz_1e21_V_per_m2": -3.8, "asymmetry": 0.8, "isotope": "87Sr", "quadrupole_coupling_size_MHz": 28.0, "highest_NQR_line_MHz": 4.41}, "Zn": {"Vzz_1e21_V_per_m2": -1.23, "asymmetry": 0.21, "isotope": "67Zn", "quadrupole_coupling_size_MHz": 3.63, "highest_NQR_line_MHz": 1.08}, "Nb": {"Vzz_1e21_V_per_m2": 1.86, "asymmetry": 0.25, "Vzz_axis": "towards a neighbouring O", "isotope": "93Nb", "quadrupole_coupling_size_MHz": 14.4, "highest_NQR_line_MHz": 2.38}, "O1": {"Vzz_1e21_V_per_m2": 0.56, "asymmetry": 0.67, "isotope": "17O", "quadrupole_coupling_size_MHz": 0.349, "highest_NQR_line_MHz": 0.097}, "O2": {"Vzz_1e21_V_per_m2": 0.88, "asymmetry": 0.7, "isotope": "17O", "quadrupole_coupling_size_MHz": 0.542, "highest_NQR_line_MHz": 0.151}, "O3": {"Vzz_1e21_V_per_m2": -1.26, "asymmetry": 0.04, "isotope": "17O", "quadrupole_coupling_size_MHz": 0.778, "highest_NQR_line_MHz": 0.233}, "O4": {"Vzz_1e21_V_per_m2": -1.35, "asymmetry": 0.4, "isotope": "17O", "quadrupole_coupling_size_MHz": 0.836, "highest_NQR_line_MHz": 0.244}, "O5": {"Vzz_1e21_V_per_m2": 0.54, "asymmetry": 0.66, "isotope": "17O", "quadrupole_coupling_size_MHz": 0.334, "highest_NQR_line_MHz": 0.094}}}, "structure": {"cell": {"a": 16.893, "b": 5.642, "c": 6.949, "beta": 113.91}, "sites": [["Sr", "4i", 0.1093, 0, 0.7089], ["Sr", "4i", 0.2039, 0, 0.2942], ["Sr", "4i", 0.4505, 0, 0.7092], ["Zn", "2a", 0, 0, 0], ["Nb", "4i", 0.3358, 0, 0.0017], ["O", "4e", 0.25, 0.25, 0], ["O", "4i", 0.0574, 0, 0.3376], ["O", "4i", 0.2807, 0, 0.6826], ["O", "4i", 0.3864, 0, 0.317], ["O", "8j", 0.086, 0.2566, 0.0009]], "relaxed_in": "r²SCAN", "starting_structure": "a guess, made by putting other elements into another crystal's structure, and relaxing or resizing it with learned potentials"}, "ground_state": {"method": "r²SCAN", "program": "dft", "energy_above_hull_meV_per_atom": 0, "magnetic_order": "none"}, "notes_on_the_results": {"notes": ["By Löwdin's projections, Nb's d orbitals hold 3.11 electrons, and dxy + dx²−y² − (dxz + dyz)/2 − dz² is −0.02, with z along the axis of Vzz. These counts move charge from anions to cations, so they compare only between sites with like neighbours, and to about 0.03 electron. A positive imbalance makes Vzz more positive, but uneven p orbitals, which aren't counted, often outweigh it.", "Where the asymmetry is near 1, Vzz's sign and axis say little."]}, "run_times": {"this_property": ["r²SCAN single point with electric field gradients (21 atoms, 144 k-points): 9 s on 16 vCPUs (AMD EPYC).", "r²SCAN single point (21 atoms, 144 k-points): 15 s on 16 vCPUs (AMD EPYC).", "Together these used 6.4 vCPU-minutes."]}}